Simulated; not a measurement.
{"formula": "Mg3RuPd2Sn3", "space_group": "P-62m", "property": "surface energy and work function", "of": {"face": "(1 0 -1 0)", "termination": "Mg, with Pd at 0.34 Å beneath it as cut"}, "method": {"name": "r²SCAN on a slab", "program": "dft", "known_error": "In our r²SCAN tests, work functions were 0.2 eV too low on average and up to 0.7 (37 faces of 16 crystals), and five elements' mean surface energies within 21% of measurement; compounds' are untested."}, "notes": ["The surface stress is rough: in our test on one face of a metal, it went from 0.8 to 1.9 N/m with the mesh and the thickness.", "The cut breaks 15.7 Mg–Pd (2.89 Å), 15.7 Mg–Sn (3.05 Å) and 7.8 Pd–Sn (2.75 Å) bonds per nm², for the two new faces together.", "The slab is bare and stoichiometric. A learned potential (PET-OMat) chose its cut and starting positions, from which r²SCAN relaxed it. A reconstruction may have been missed, and no other thickness was tried.", "The values leave out spin–orbit coupling."], "structure": {"cell": {"a": 7.566, "c": 3.369}, "sites": [["Mg", "3f", 0.3845, 0, 0], ["Ru", "1a", 0, 0, 0], ["Pd", "2d", "1/3", "2/3", 0.5], ["Sn", "3g", 0.7203, 0, 0.5]], "relaxed_in": "r²SCAN", "starting_structure": "a calculated one from the Alexandria database", "slab": {"atoms": 18, "thickness_A": 13.1, "surface_cell": {"a": 3.37, "b": 7.57, "gamma": 90.0}}}, "values": {"surface_energy_J_per_m2": 1.1, "work_function_eV": 4.35, "tensile_surface_stress_averaged_over_directions_N_per_m": 1.7, "outer_atoms_move_out_from_slab_middle_A": {"Mg": 0.03}}, "ground_state": {"method": "r²SCAN", "program": "dft", "energy_above_hull_meV_per_atom": 8, "magnetic_order": "none"}, "run_times": {"this_property": ["The learned potential PET-OMat, first guess at the structure, which DFT may not use (9 atoms): 14 s on 4 vCPUs (AMD EPYC).", "The learned potential PET-OMat, screening and relaxations of candidate slabs, 3 runs (at most 112 atoms): from 47 s (1 face) to 3.8 min (10 faces) on 16 vCPUs (AMD EPYC), summing to 6.0 min.", "r²SCAN relaxation in a fixed cell, 4 runs (cell with vacuum): from 52 s (18 atoms, 55 k-points, 6 steps) to 6.8 min (54 atoms, 22 k-points, 6 steps) on 16 vCPUs (Intel Xeon), summing to 12 min.", "r²SCAN single point, 5 runs: from 38 s (18 atoms, 136 k-points, cell with vacuum) to 6.1 min (54 atoms, 51 k-points, cell with vacuum) on 16 vCPUs (Intel Xeon), summing to 11 min.", "r²SCAN single point, 3 runs (9 atoms): from 2.0 min (1,530 k-points) to 2.8 min (1,360 k-points) on 4 vCPUs (Intel Xeon), summing to 7.5 min.", "Together these used 8.2 vCPU-hours.", "These runs were for 4 cuts of its faces together."]}}